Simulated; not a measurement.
{"formula": "C14H7ClN4O5", "space_group": "P-1", "property": "Bader charges", "method": {"name": "r²SCAN+rVV10, with Bader's analysis of the density", "program": "our DFT code", "known_error": "In our tests on over 100 crystals, our DFT code's and VASP's mean charges of an element differed by 0.01 e in the median, and by about 0.3 e at most, in perchlorates, where our DFT code's match a calculation with all the electrons."}, "notes": ["Sites are numbered by element in the order of the structure's list, and are given only where an element's atoms differ by 0.05 e or more.", "A Bader charge is not an oxidation state: in a salt it's usually smaller, and in an alloy it also counts how the atoms share the space.", "Our own script averages the atoms' charges, and gives any maximum of the density on a bond between two like atoms of a non-metal or metalloid to those atoms.", "The remaining notes are on the crystal's structure and ground state.", "In a crystal of molecules, the gap in r²SCAN+rVV10 was typically 35 to 45% narrower than by G₀W₀ in our tests."], "structure": {"cell": {"a": 7.175, "b": 7.712, "c": 12.772, "alpha": 87.77, "beta": 89.21, "gamma": 66.65}, "sites": [["C", "2i", 0.0649, 0.2608, 0.4692], ["C", "2i", 0.0954, 0.2187, 0.3614], ["C", "2i", 0.101, 0.3527, 0.2871], ["C", "2i", 0.1177, 0.0391, 0.3298], ["C", "2i", 0.1371, 0.3045, 0.1829], ["C", "2i", 0.1537, 0.9924, 0.2265], ["C", "2i", 0.1708, 0.121, 0.15], ["C", "2i", 0.3091, 0.8874, 0.0132], ["C", "2i", 0.3331, 0.0148, 0.8282], ["C", "2i", 0.3334, 0.8703, 0.8976], ["C", "2i", 0.364, 0.9848, 0.7217], ["C", "2i", 0.3666, 0.6936, 0.8593], ["C", "2i", 0.3982, 0.809, 0.6831], ["C", "2i", 0.4002, 0.6646, 0.7535], ["H", "2i", 0.0781, 0.4936, 0.3094], ["H", "2i", 0.1056, 0.9358, 0.3862], ["H", "2i", 0.1688, 0.8545, 0.2035], ["H", "2i", 0.1854, 0.1785, -0.0058], ["H", "2i", 0.3131, 0.1529, 0.8546], ["H", "2i", 0.3598, 0.099, 0.6687], ["H", "2i", 0.371, 0.5784, 0.912], ["O", "2i", 0.0638, 0.617, 0.14], ["O", "2i", 0.2046, 0.4136, 0.0212], ["O", "2i", 0.3274, 0.4009, 0.7488], ["O", "2i", 0.374, 0.7486, 0.0723], ["O", "2i", 0.4109, 0.5985, 0.3383], ["N", "2i", 0.0414, 0.2883, 0.5577], ["N", "2i", 0.1356, 0.4546, 0.1103], ["N", "2i", 0.2103, 0.07, 0.0469], ["N", "2i", 0.4418, 0.4747, 0.7181], ["Cl", "2i", 0.4243, 0.7767, 0.5505]], "relaxed_in": "r²SCAN+rVV10", "starting_structure": "a measured one from the Crystallography Open Database"}, "values": {"mean_charges_e": {"C": 0.27, "H": 0.2, "O": -0.62, "N": -0.46, "Cl": -0.17}, "charges_of_unlike_sites_e": {"C1": 0.94, "C2": 0.1, "C3": 0.05, "C4": 0.0, "C5": 0.27, "C6": 0.03, "C7": 0.47, "C8": 1.5, "C9": -0.02, "C10": -0.02, "C11": 0.05, "C12": 0.03, "C13": 0.09, "C14": 0.25, "H1": 0.19, "H2": 0.13, "H3": 0.15, "H4": 0.49, "H5": 0.11, "H6": 0.14, "H7": 0.18, "O1": -0.48, "O2": -0.51, "O3": -0.47, "O4": -1.19, "O5": -0.46, "N1": -1.27, "N2": 0.35, "N3": -1.32, "N4": 0.4}, "mean_basin_volumes_Å3": {"C": 9.5, "H": 4.7, "O": 15.4, "N": 12.4, "Cl": 29.8}}, "ground_state": {"method": "r²SCAN+rVV10", "program": "our DFT code", "energy_above_hull_meV_per_atom": 471, "magnetic_order": "none"}, "notes_on_the_results": {"notes": ["The remaining notes are on the crystal's structure and ground state.", "Its volume ends 7% smaller than in the measured structure from which it began. The calculation leaves out thermal and zero-point expansion."]}, "run_times": {"this_property": ["Our DFT code, r²SCAN+rVV10 single point with Bader charges (62 atoms, 80 k-points): 32 s on 16 vCPUs (AMD EPYC)."]}}